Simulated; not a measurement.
{"formula": "Sn2TeS3", "space_group": "C2/m", "property": "point defect", "of": {"defect": "S on Sn's site", "site": ["Sn", "4i", 0.2509, 0, 0.4963]}, "method": {"name": "HSE06 supercell at one k-point, with the atoms held where r²SCAN+rVV10 left them after a search in PBEsol, and corrected for its size", "program": "VASP 6.6.1, with our DFT code for the band gap and the permittivities, and pydefect 0.10.1 for the correction"}, "notes": ["Charges from +2 to 0 were calculated, in a supercell of 48 atoms whose images lie 11.8 Å apart. There, at one mean-value k-point, away from Γ, VASP relaxed 13 defect structures with PBEsol, and then, with r²SCAN+rVV10, the best at each charge that the defect held. A relaxation stops, often at its first step in the second functional, once it is predicted to gain under 4 meV more in the first or 8 meV in the second, and that gain is counted. One that runs out of steps may have up to 50 meV left. The size correction (after Kumagai and Oba) uses a static permittivity of 8 to 20 by axis. Of two sites it is on the one that is lowest at a charge of +2, by 0.21 eV in PBEsol. Its other charges were started only there, and on another site its levels may differ.", "VASP then ran HSE06 on three of the defect's structures and on the perfect cell, with the atoms held. Those are the states that were stable in r²SCAN or might become so, and the hybrid hasn't tested any other charge. The valence-band top is the perfect cell's highest level, moved by r²SCAN's step from its k-point to the true top, and the gap of 1.1 eV is HSE06's by our DFT code. These values leave out spin–orbit coupling, which hardly changes the ground state's gap.", "Only the nearest neighbours are listed, so longer bonds may be left out.", "The remaining notes are on the crystal's structure and ground state.", "Without spin–orbit coupling, a narrow gap in r²SCAN+rVV10 of a compound of Sb, Te, Hg or Tl can be too wide as well as too narrow."], "caution": "Some of these results are doubtful; see the notes after them.", "values": {"host_band_gap_eV": 1.06, "stable_charges": [2, 0], "further_charges_may_be_stable": true, "transition_levels": [{"charges": "+2/0", "above_valence_band_eV": 0.29, "below_conduction_band_eV": 0.76}]}, "structure": {"cell": {"a": 12.514, "b": 7.539, "c": 9.026, "beta": 133.59}, "sites": [["Sn", "4g", 0, 0.2456, 0], ["Sn", "4i", 0.2509, 0, 0.4963], ["Te", "4i", 0.4339, 0, 0.1658], ["S", "4i", 0.0287, 0, 0.8306], ["S", "8j", 0.2196, 0.2469, 0.6673]], "relaxed_in": "r²SCAN+rVV10", "starting_structure": "a calculated one from the Open Quantum Materials Database"}, "ground_state": {"method": "r²SCAN+rVV10", "program": "our DFT code", "energy_above_hull_meV_per_atom": 40, "magnetic_order": "none"}, "notes_on_the_results": {"notes": ["As the Fermi level rises through the gap, the defect's charge goes from +2 to 0. (+2/0) lies 0.29 eV above the valence-band top and 0.76 eV below the conduction-band bottom. It takes more than one electron at once, and there the charge +1 lies at most 0.29 eV higher (which is what a free hole adds to the charge of 0), so the size of any negative U isn't known. No negative state was found to be stable in the gap.", "Counting from the valence-band top, the study from r²SCAN+rVV10's energies, in the same gap, has (+2/0) at 0.20 eV.", "At a charge of +2, it has 2 S at 2.07 to 2.11 Å and 1 Te at 2.52 Å, where Sn had 5 S at 2.60 Å and 1 Te at 2.88 Å (of which 3 S are now 3.02 to 3.63 Å away), and lies 0.3 Å off the site, and one S atom has moved 0.8 Å away from the defect's site, and one S and one Te have formed a bond of 2.44 Å. At a charge of 0, it has 2 S at 2.13 Å and 1 Te at 2.57 Å, where Sn had 5 S at 2.60 Å and 1 Te at 2.88 Å (of which 3 S are now 2.93 to 3.09 Å away), and lies 0.5 Å off the site.", "In HSE06 some of the charge is in a band at a charge of +1, so that state is left out.", "No run was made at a negative charge, since the search stops where PBEsol shows no level of the defect's own for more electrons, so such a state isn't ruled out. That near the valence-band top, and at so high a charge, (+2/0) may not lie in the gap at all, given the error of the correction for the cell's size.", "The remaining notes are on the crystal's structure and ground state.", "The crystal's relaxation moved far from the starting structure.", "The crystal's relaxation began in space group P-1 with 12 atoms in the primitive cell, and ended within 0.03 Å of the higher symmetry of space group C2/m."], "on_the_method": {"known_error": "This sort of defect wasn't checked systematically, but donors' levels deeper than 0.1 eV were 0.3 eV from measured ones on average, and anion vacancies' 0.5 eV."}}, "run_times": {"this_property": ["Our DFT code, r²SCAN single point (12 atoms, 36 k-points): 10 s on 4 vCPUs (AMD EPYC).", "Our DFT code, r²SCAN single point (12 atoms, 5×5×5 k-mesh): 8 s on 16 vCPUs (AMD EPYC).", "Our DFT code, r²SCAN single point with band energies, 2 runs (12 atoms, 80 k-points): 12 s (bands at 53 k-points) and 18 s (bands at 247 k-points) on 16 vCPUs (AMD EPYC).", "Our DFT code, r²SCAN single point with band energies (12 atoms, 4×4×4 k-mesh, bands at 4 k-points): 14 s on 4 vCPUs (AMD EPYC).", "Our DFT code, HSE06 single point with band energies (12 atoms, 4×4×4 k-mesh, bands at 4 k-points): 2.6 min on 32 vCPUs (Intel Xeon).", "Our DFT code, r²SCAN DFPT Γ-point phonons, permittivity and Born charges with their ground state (12 atoms, 80 k-points, further k-points of its own for the field's response): 73 s on 16 vCPUs (AMD EPYC).", "pydefect, finite-size charge corrections, 12 runs: 2 to 3 s each on 4 vCPUs, summing to 25 s.", "Its runs, timed or not, include those on the perfect crystal, and the semilocal search for the defect's structures."]}}